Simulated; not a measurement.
{"formula": "CrRuRhGa", "space_group": "F-43m", "property": "a calculation that gave no result", "of": {"calculation": "magnetocrystalline anisotropy", "settings": {"functional": "r2SCAN", "self-consistent": false}}, "method": {"name": "magnetocrystalline anisotropy, for the crystal as relaxed in r²SCAN", "program": "dft"}, "notes": ["The remaining notes are on the crystal's structure and ground state.", "r²SCAN can give a metal moments that are too large, or that the real one lacks, and can choose the wrong order."], "structure": {"cell": {"a": 5.98}, "sites": [["Cr", "4a", 0, 0, 0], ["Ru", "4c", 0.25, 0.25, 0.25], ["Rh", "4d", 0.75, 0.75, 0.75], ["Ga", "4b", 0.5, 0.5, 0.5]], "relaxed_in": "r²SCAN", "starting_structure": "a calculated one from the Alexandria database"}, "ground_state": {"method": "r²SCAN", "program": "dft", "energy_above_hull_meV_per_atom": 0, "magnetic_order": "antiferromagnetic"}, "notes_on_the_results": {"notes": ["The anisotropy is not settled, since the spins' response to spin–orbit coupling comes out unstable. An unstable response may be the method's fault, or the calculated collinear order may be no minimum."]}, "run_times": {"this_calculation": ["r²SCAN single point with force-theorem magnetic anisotropy, stopped by an error, 3 runs (16 atoms, 245 k-points, spin-polarised): 83 s to 2.1 min each on 16 vCPUs, summing to 5.3 min."]}}